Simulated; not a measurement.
{"formula": "HfTi2NbN4", "space_group": "P2/m", "property": "Bader charges", "method": {"name": "r²SCAN, with Bader's analysis of the density", "program": "our DFT code", "known_error": "In our tests on over 100 crystals, our DFT code's and VASP's mean charges of an element differed by 0.01 e in the median, and by about 0.3 e at most, in perchlorates, where our DFT code's match a calculation with all the electrons."}, "notes": ["A Bader charge is not an oxidation state: in a salt it's usually smaller, and in an alloy it also counts how the atoms share the space.", "Our own script averages the atoms' charges, and gives any maximum of the density on a bond between two like atoms of a non-metal or metalloid to those atoms.", "Electrons between the atoms, as in an electride, count as an atom's unless the density has a maximum there.", "The values leave out spin–orbit coupling."], "structure": {"cell": {"a": 5.333, "b": 3.078, "c": 5.349, "beta": 109.47}, "sites": [["Hf", "1a", 0, 0, 0], ["Ti", "1f", 0, 0.5, 0.5], ["Ti", "1g", 0.5, 0, 0.5], ["Nb", "1e", 0.5, 0.5, 0], ["N", "2m", 0.2436, 0, 0.7355], ["N", "2n", 0.252, 0.5, 0.2624]], "relaxed_in": "r²SCAN", "starting_structure": "a calculated one from the Alexandria database"}, "values": {"mean_charges_e": {"Hf": 2.1, "Ti": 1.83, "Nb": 1.74, "N": -1.87}, "mean_basin_volumes_Å3": {"Hf": 10.4, "Ti": 7.9, "Nb": 11.4, "N": 11.3}}, "ground_state": {"method": "r²SCAN", "program": "our DFT code", "energy_above_hull_meV_per_atom": 73, "magnetic_order": "none"}, "run_times": {"this_property": ["Our DFT code, r²SCAN single point with Bader charges (8 atoms, 1,008 k-points): 10 s on 16 vCPUs (AMD EPYC)."]}}